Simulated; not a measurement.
{"formula": "Sc5Pt6Sn", "space_group": "Immm", "property": "optical response and colour of a metal", "method": {"name": "r²SCAN", "program": "dft", "known_error": "In our tests on 21 metals, its reflectance near 633 nm missed the measured one by 4 percentage points in the median, but by 19 to 28 in copper, TiN and AuAl₂, and in an earlier test by 38 in VN."}, "notes": ["The spectrum is that of independent particles, without local fields or spin–orbit coupling. The free electrons' damping isn't calculated, but taken as 0.1 eV. The transitions between bands are smeared by 0.1 eV, and their lifetimes, which would smooth peaks and dips, are left out.", "A reflectance is a flat surface's at normal incidence, and the colour is that of its mirror reflection in daylight. They and ε are means over polarisations. The film is free-standing and has that mean ε, and the sunlight is AM1.5G. The sphere is far smaller than the wavelength, and a value for a range is a mean over photon energy. The dip is the lowest clear local minimum from 390 to 750 nm, and its place is only rough.", "The lowest plasmon is taken as the first energy at which ε₁ rises through zero with an ε₂ under 2, or under 5 if that zero is sharp. The strongest peak of energy loss can lie far higher. Over 8 eV ε₁ often grazes zero, so the plasmon can be many eV wide, and another zero could have counted. Its energy hasn't been tested against measurement."], "structure": {"cell": {"a": 4.612, "b": 6.669, "c": 13.882}, "sites": [["Sc", "2a", 0, 0, 0], ["Sc", "4i", 0, 0, 0.3397], ["Sc", "4j", 0.5, 0, 0.1688], ["Pt", "4h", 0, 0.2729, 0.5], ["Pt", "8l", 0, 0.2418, 0.1739], ["Sn", "2d", 0.5, 0, 0.5]], "relaxed_in": "r²SCAN", "starting_structure": "a calculated one from the Alexandria database"}, "values": {"unscreened_plasma_energy_of_free_electrons_eV": 4.51, "least_unscreened_plasma_energy_over_polarisations_eV": 3.71, "polarisation_of_plasmon_and_onset": "along b", "lowest_plasmon_eV": 12.52, "interband_onset_eV": null, "reflectance_percent": {"450 nm": 31, "550 nm": 48, "633 nm": 60, "650 nm": 62}, "permittivity_at_633_nm": {"ε1": -6.8, "ε2": 10}, "dip_in_reflectance": {"wavelength_nm": 390, "reflectance_percent": 30}, "interband_ε2": {"0.5 eV": 90, "0.75 eV": 67, "1 eV": 45, "1.25 eV": 25, "1.5 eV": 15, "2 eV": 9.5, "3 eV": 7.0, "5 eV": 14}, "plasmonic_quality_−ε1/ε2_at_633_nm": 0.67, "colour_CIELAB": {"L*": 75, "a*": 4, "b*": 19, "C*": 20}, "sunlight_absorbed_by_an_opaque_piece_percent": 37, "daylight_through_a_10_nm_film_percent": 45, "width_of_hyperbolic_range_eV": 0.0, "absorption_of_a_small_sphere_in_water_um2_per_um3": {"400 to 700 nm": 26, "700 to 1350 nm": 4.7}, "mean_interband_ε2_from_800_to_2500_nm": 46}, "ground_state": {"method": "r²SCAN", "program": "dft", "energy_above_hull_meV_per_atom": 45, "magnetic_order": "none"}, "notes_on_the_results": {"notes": ["The free electrons' plasma energy is 4.51 eV (4.0 along a, 5.6 along b and 3.7 along c). The plasmon is given for light polarised along b, where the crystal conducts best. That polarisation's ε₁ first rises through zero at 2.47 eV, but with an ε₂ of 7.9 that is too damped to count as a plasmon. The lowest zero that is sharp, or has little loss, is the plasmon at 12.52 eV.", "Up to 8 eV, the mean ε₂ of the transitions between bands has a local peak of 16 at 4.6 eV. For light polarised along b, the ε₂ of the transitions between bands is already over 1 at 0.3 eV, the lowest energy that is looked at, so no onset is given. A clear window, in which it stays under 1 just above the plasmon, is looked for only where the plasmon lies under 5 eV.", "At 633 nm, depending on the polarisation, it reflects 61% along a, 57% along b and 62% along c, a contrast of 5 points.", "Between 0.5 and 5 eV, a small sphere of it in water absorbs with its most prominent peak at 2.52 eV, where its cross-section for each volume is 31 μm² per μm³ and ε is −0.77 + 7.1i for the polarisation that absorbs most. The sphere's plasmon needs ε₁ near −3.5 and a small ε₂.", "From 4.81 eV to 5.03 eV, ε₁ is negative for one polarisation and positive for another, and that is the widest of several such stretches. But to count as hyperbolic it has to be larger in size than ε₂ in both, and no such range is 0.05 eV wide. Within that stretch it comes nearest at 4.90 eV, where ε is −1.1 + 15i along a, 1.0 + 15i along b and −0.14 + 15i along c."]}, "run_times": {"this_property": ["r²SCAN single point with independent-particle optics (12 atoms, 320 k-points, 160-point k-mesh for the optics, 209 bands, k·p interpolation between the k-points): 3.2 min on 4 vCPUs (AMD EPYC)."]}}